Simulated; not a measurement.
{"material": "amorphous Sr₀.₆Ta₀.₄O₁.₆ on 4H-SiC", "family": "amorphous insulators on GaN and silicon carbide", "design": {"channel": "4H-SiC", "host": "Sr", "guest": "Ta", "share": 0.4, "nitrogen": 0}, "what": "one periodic stack of amorphous Sr₀.₆Ta₀.₄O₁.₆ and 4H-SiC(0001), with two interfaces", "formula": "Sr21Ta14C120H24O68Si120", "method": "Quenched from the melt with the learned potential PET-MAD, and partly relaxed in r²SCAN with the channel's inner planes held. The barriers use this stack's line-up, HSE06 edges for the channel, and dielectric-dependent PBE0 edges for the vibrating glass. The channel is two mirrored halves, whose backs are capped with hydrogen and face each other across a gap.", "check_against_measurements": {"summary": "Barriers for holes were compared with 18 photoemission values from three groups, mostly of simple oxides on GaN. A change of insulator within one group's values was 0.63 eV off, against 1.03 eV for predicting no change, but among the metal oxides alone it was hardly better than predicting no change. Barriers for electrons failed the same check (1.6 eV off, no better than no change), and oxynitrides, the interface's own dipole and the other properties are unchecked.", "properties": {"barrier for holes": {"bar": "missed, with an error in a change of 0.63 eV, where 0.5 was allowed and predicting no change gives 1.03", "least_change_taken_as_resolved": "0.65 eV"}}, "failed": {"barrier for electrons": "an error in a change of 1.63 eV, against a bar of 0.50 and 1.60 for predicting no change"}}, "known_limit": "Against 12 measured cases on GaN and SiC, ten of this method's conduction edges were within about 0.8 eV, as often high as low. MgO's was about 3 eV too low, and that of an oxide of Al and Ti 1.5 eV too high. So a change in the barrier for electrons between insulators was no better than predicting none.", "caveats": ["By our own rule, a cell is partly crystallised if its cations' strongest Bragg peak is over half a perfect crystal's. Glassy ones have 0.15 to 0.4 of it, and some lie between.", "The hybrid's gaps of these glasses can miss those of real films by about 2 eV either way. Silica's is 9.9 eV against a measured 8.9 (Afanas'ev and Stesmans, 2000), and MgO's barriers on GaN are 2.3 eV for holes and 0.1 for electrons, against a measured 1.2 and 2.8 (Supardan and colleagues, 2019)."], "quench_ps": 13.8, "partly_crystallised": false, "strongest_bragg_peak_of_the_cations": 0.217, "barriers_ev": {"electrons": 0.132, "holes": 2.889}, "r2scan_gap_at_one_k_point_ev": 1.973, "largest_force_left_ev_angstrom": 0.389, "structure_from_learned_potential": {"lattice_angstrom": [[9.228, 5.328, 0.0], [-9.228, 5.328, 0.0], [0.0, 0.0, 47.558]], "sites_fractional": [["Si", 0.9957, 0.4969, 0.5771], ["Si", 0.1659, 0.8313, 0.5737], ["Si", 0.0057, 0.999, 0.5774], ["Si", 0.1696, 0.3345, 0.5773], ["Si", 0.3322, 0.6703, 0.5764], ["Si", 0.334, 0.1674, 0.5757], ["Si", 0.4995, 0.5, 0.5767], ["Si", 0.6599, 0.8347, 0.5771], ["Si", 0.5049, 0.0098, 0.5733], ["Si", 0.6694, 0.3397, 0.5769], ["Si", 0.8316, 0.6677, 0.576], ["Si", 0.8377, 0.1653, 0.579], ["C", 0.1652, 0.664, 0.5628], ["C", 0.3339, 0.0021, 0.5621], ["C", 0.1675, 0.1677, 0.5632], ["C", 0.3345, 0.5034, 0.564], ["C", 0.4975, 0.8368, 0.5625], ["C", 0.5001, 0.3343, 0.5631], ["C", 0.6637, 0.6684, 0.5638], ["C", 0.8345, 0.9973, 0.5648], ["C", 0.674, 0.1738, 0.5633], ["C", 0.8331, 0.5028, 0.5626], ["C", 0.9992, 0.8327, 0.5626], ["C", 0.0018, 0.3319, 0.564], ["Si", 0.1662, 0.6655, 0.5232], ["Si", 0.3335, 0.0007, 0.5226], ["Si", 0.1662, 0.1669, 0.5235], ["Si", 0.3333, 0.5006, 0.5237], ["Si", 0.4995, 0.8335, 0.523], ["Si", 0.5001, 0.3336, 0.5234], ["Si", 0.666, 0.667, 0.5237], ["Si", 0.8338, 0.9996, 0.5243], ["Si", 0.669, 0.1688, 0.5235], ["Si", 0.8332, 0.5003, 0.5234], ["Si", 0.9992, 0.833, 0.5231], ["Si", 0.0001, 0.3325, 0.5241], ["C", 0.1667, 0.5, 0.5102], ["C", 0.3333, 0.8333, 0.5102], ["C", 0.1667, 1.0, 0.5102], ["C", 0.3333, 0.3333, 0.5102], ["C", 0.5, 0.6667, 0.5102], ["C", 0.5, 0.1667, 0.5102], ["C", 0.6667, 0.5, 0.5102], ["C", 0.8333, 0.8333, 0.5102], ["C", 0.6667, 1.0, 0.5102], ["C", 0.8333, 0.3333, 0.5102], ["C", 0.0, 0.6667, 0.5102], ["C", 0.0, 0.1667, 0.5102], ["Si", 0.1667, 0.5, 0.4703], ["Si", 0.3333, 0.8333, 0.4703], ["Si", 0.1667, 1.0, 0.4703], ["Si", 0.3333, 0.3333, 0.4703], ["Si", 0.5, 0.6667, 0.4703], ["Si", 0.5, 0.1667, 0.4703], ["Si", 0.6667, 0.5, 0.4703], ["Si", 0.8333, 0.8333, 0.4703], ["Si", 0.6667, 1.0, 0.4703], ["Si", 0.8333, 0.3333, 0.4703], ["Si", 0.0, 0.6667, 0.4703], ["Si", 0.0, 0.1667, 0.4703], ["C", 0.1667, 0.6667, 0.4571], ["C", 0.3333, 0.0, 0.4571], ["C", 0.1667, 0.1667, 0.4571], ["C", 0.3333, 0.5, 0.4571], ["C", 0.5, 0.8333, 0.4571], ["C", 0.5, 0.3333, 0.4571], ["C", 0.6667, 0.6667, 0.4571], ["C", 0.8333, 0.0, 0.4571], ["C", 0.6667, 0.1667, 0.4571], ["C", 0.8333, 0.5, 0.4571], ["C", 0.0, 0.8333, 0.4571], ["C", 0.0, 0.3333, 0.4571], ["Si", 0.1667, 0.6667, 0.4174], ["Si", 0.3333, 0.0, 0.4174], ["Si", 0.1667, 0.1667, 0.4174], ["Si", 0.3333, 0.5, 0.4174], ["Si", 0.5, 0.8333, 0.4174], ["Si", 0.5, 0.3333, 0.4174], ["Si", 0.6667, 0.6667, 0.4174], ["Si", 0.8333, 0.0, 0.4174], ["Si", 0.6667, 0.1667, 0.4174], ["Si", 0.8333, 0.5, 0.4174], ["Si", 0.0, 0.8333, 0.4174], ["Si", 0.0, 0.3333, 0.4174], ["C", 1.0, 0.5, 0.4043], ["C", 0.1667, 0.8333, 0.4043], ["C", 0.0, 0.0, 0.4043], ["C", 0.1667, 0.3333, 0.4043], ["C", 0.3333, 0.6667, 0.4043], ["C", 0.3333, 0.1667, 0.4043], ["C", 0.5, 0.5, 0.4043], ["C", 0.6667, 0.8333, 0.4043], ["C", 0.5, 1.0, 0.4043], ["C", 0.6667, 0.3333, 0.4043], ["C", 0.8333, 0.6667, 0.4043], ["C", 0.8333, 0.1667, 0.4043], ["Si", 1.0, 0.5, 0.3645], ["Si", 0.1667, 0.8333, 0.3645], ["Si", 0.0, 0.0, 0.3645], ["Si", 0.1667, 0.3333, 0.3645], ["Si", 0.3333, 0.6667, 0.3645], ["Si", 0.3333, 0.1667, 0.3645], ["Si", 0.5, 0.5, 0.3645], ["Si", 0.6667, 0.8333, 0.3645], ["Si", 0.5, 1.0, 0.3645], ["Si", 0.6667, 0.3333, 0.3645], ["Si", 0.8333, 0.6667, 0.3645], ["Si", 0.8333, 0.1667, 0.3645], ["C", 0.1667, 0.6667, 0.3512], ["C", 0.3333, 0.0, 0.3512], ["C", 0.1667, 0.1667, 0.3512], ["C", 0.3333, 0.5, 0.3512], ["C", 0.5, 0.8333, 0.3512], ["C", 0.5, 0.3333, 0.3512], ["C", 0.6667, 0.6667, 0.3512], ["C", 0.8333, 0.0, 0.3512], ["C", 0.6667, 0.1667, 0.3512], ["C", 0.8333, 0.5, 0.3512], ["C", 0.0, 0.8333, 0.3512], ["C", 0.0, 0.3333, 0.3512], ["H", 0.1667, 0.6667, 0.3287], ["H", 0.3333, 0.0, 0.3287], ["H", 0.1667, 0.1667, 0.3287], ["H", 0.3333, 0.5, 0.3287], ["H", 0.5, 0.8333, 0.3287], ["H", 0.5, 0.3333, 0.3287], ["H", 0.6667, 0.6667, 0.3287], ["H", 0.8333, 0.0, 0.3287], ["H", 0.6667, 0.1667, 0.3287], ["H", 0.8333, 0.5, 0.3287], ["H", 0.0, 0.8333, 0.3287], ["H", 0.0, 0.3333, 0.3287], ["Si", 0.9949, 0.4956, 0.9985], ["Si", 0.1678, 0.8341, 0.9972], ["Si", 0.0018, 0.0012, 0.9964], ["Si", 0.1655, 0.3364, 0.9996], ["Si", 0.3283, 0.6642, 0.9993], ["Si", 0.3369, 0.1729, 0.9955], ["Si", 0.4945, 0.5032, 0.0004], ["Si", 0.6626, 0.8296, 0.9993], ["Si", 0.4993, 0.0004, 0.0084], ["Si", 0.6699, 0.3326, 0.0004], ["Si", 0.8253, 0.6602, 0.9985], ["Si", 0.8355, 0.1663, 0.0015], ["C", 0.1633, 0.6655, 0.0117], ["C", 0.3331, 0.0037, 0.012], ["C", 0.1685, 0.1667, 0.0115], ["C", 0.3313, 0.5025, 0.0142], ["C", 0.4974, 0.8317, 0.0133], ["C", 0.5011, 0.3358, 0.0116], ["C", 0.6631, 0.6666, 0.0134], ["C", 0.8318, 0.9963, 0.0121], ["C", 0.6672, 0.1658, 0.0146], ["C", 0.8324, 0.4987, 0.0136], ["C", 0.9985, 0.8319, 0.0109], ["C", 0.998, 0.3334, 0.014], ["Si", 0.165, 0.6656, 0.052], ["Si", 0.3318, 0.001, 0.053], ["Si", 0.1672, 0.1665, 0.0516], ["Si", 0.3326, 0.5002, 0.0531], ["Si", 0.4996, 0.832, 0.0537], ["Si", 0.4996, 0.3341, 0.0521], ["Si", 0.6666, 0.6668, 0.0528], ["Si", 0.8341, 0.9989, 0.0523], ["Si", 0.6676, 0.1675, 0.0543], ["Si", 0.8336, 0.5004, 0.0527], ["Si", 0.9996, 0.833, 0.0514], ["Si", 0.0002, 0.3338, 0.053], ["C", 0.1667, 0.5, 0.0661], ["C", 0.3333, 0.8333, 0.0661], ["C", 0.1667, 1.0, 0.0661], ["C", 0.3333, 0.3333, 0.0661], ["C", 0.5, 0.6667, 0.0661], ["C", 0.5, 0.1667, 0.0661], ["C", 0.6667, 0.5, 0.0661], ["C", 0.8333, 0.8333, 0.0661], ["C", 0.6667, 1.0, 0.0661], ["C", 0.8333, 0.3333, 0.0661], ["C", 0.0, 0.6667, 0.0661], ["C", 0.0, 0.1667, 0.0661], ["Si", 0.1667, 0.5, 0.1059], ["Si", 0.3333, 0.8333, 0.1059], ["Si", 0.1667, 1.0, 0.1059], ["Si", 0.3333, 0.3333, 0.1059], ["Si", 0.5, 0.6667, 0.1059], ["Si", 0.5, 0.1667, 0.1059], ["Si", 0.6667, 0.5, 0.1059], ["Si", 0.8333, 0.8333, 0.1059], ["Si", 0.6667, 1.0, 0.1059], ["Si", 0.8333, 0.3333, 0.1059], ["Si", 0.0, 0.6667, 0.1059], ["Si", 0.0, 0.1667, 0.1059], ["C", 0.1667, 0.6667, 0.1191], ["C", 0.3333, 0.0, 0.1191], ["C", 0.1667, 0.1667, 0.1191], ["C", 0.3333, 0.5, 0.1191], ["C", 0.5, 0.8333, 0.1191], ["C", 0.5, 0.3333, 0.1191], ["C", 0.6667, 0.6667, 0.1191], ["C", 0.8333, 0.0, 0.1191], ["C", 0.6667, 0.1667, 0.1191], ["C", 0.8333, 0.5, 0.1191], ["C", 0.0, 0.8333, 0.1191], ["C", 0.0, 0.3333, 0.1191], ["Si", 0.1667, 0.6667, 0.1588], ["Si", 0.3333, 0.0, 0.1588], ["Si", 0.1667, 0.1667, 0.1588], ["Si", 0.3333, 0.5, 0.1588], ["Si", 0.5, 0.8333, 0.1588], ["Si", 0.5, 0.3333, 0.1588], ["Si", 0.6667, 0.6667, 0.1588], ["Si", 0.8333, 0.0, 0.1588], ["Si", 0.6667, 0.1667, 0.1588], ["Si", 0.8333, 0.5, 0.1588], ["Si", 0.0, 0.8333, 0.1588], ["Si", 0.0, 0.3333, 0.1588], ["C", 1.0, 0.5, 0.172], ["C", 0.1667, 0.8333, 0.172], ["C", 0.0, 0.0, 0.172], ["C", 0.1667, 0.3333, 0.172], ["C", 0.3333, 0.6667, 0.172], ["C", 0.3333, 0.1667, 0.172], ["C", 0.5, 0.5, 0.172], ["C", 0.6667, 0.8333, 0.172], ["C", 0.5, 1.0, 0.172], ["C", 0.6667, 0.3333, 0.172], ["C", 0.8333, 0.6667, 0.172], ["C", 0.8333, 0.1667, 0.172], ["Si", 1.0, 0.5, 0.2118], ["Si", 0.1667, 0.8333, 0.2118], ["Si", 0.0, 0.0, 0.2118], ["Si", 0.1667, 0.3333, 0.2118], ["Si", 0.3333, 0.6667, 0.2118], ["Si", 0.3333, 0.1667, 0.2118], ["Si", 0.5, 0.5, 0.2118], ["Si", 0.6667, 0.8333, 0.2118], ["Si", 0.5, 1.0, 0.2118], ["Si", 0.6667, 0.3333, 0.2118], ["Si", 0.8333, 0.6667, 0.2118], ["Si", 0.8333, 0.1667, 0.2118], ["C", 0.1667, 0.6667, 0.225], ["C", 0.3333, 0.0, 0.225], ["C", 0.1667, 0.1667, 0.225], ["C", 0.3333, 0.5, 0.225], ["C", 0.5, 0.8333, 0.225], ["C", 0.5, 0.3333, 0.225], ["C", 0.6667, 0.6667, 0.225], ["C", 0.8333, 0.0, 0.225], ["C", 0.6667, 0.1667, 0.225], ["C", 0.8333, 0.5, 0.225], ["C", 0.0, 0.8333, 0.225], ["C", 0.0, 0.3333, 0.225], ["H", 0.1667, 0.6667, 0.2475], ["H", 0.3333, 0.0, 0.2475], ["H", 0.1667, 0.1667, 0.2475], ["H", 0.3333, 0.5, 0.2475], ["H", 0.5, 0.8333, 0.2475], ["H", 0.5, 0.3333, 0.2475], ["H", 0.6667, 0.6667, 0.2475], ["H", 0.8333, 0.0, 0.2475], ["H", 0.6667, 0.1667, 0.2475], ["H", 0.8333, 0.5, 0.2475], ["H", 0.0, 0.8333, 0.2475], ["H", 0.0, 0.3333, 0.2475], ["O", 0.4592, 0.5094, 0.795], ["O", 0.4814, 0.5163, 0.9659], ["O", 0.619, 0.6396, 0.9159], ["Sr", 0.7274, 0.1967, 0.7548], ["Ta", 0.0242, 0.4483, 0.712], ["Ta", 0.4769, 0.6565, 0.9384], ["O", 0.6365, 0.8148, 0.9648], ["O", 0.591, 0.9288, 0.6621], ["O", 0.96, 0.3176, 0.6821], ["O", 0.1972, 0.3415, 0.6118], ["O", 0.3776, 0.8702, 0.8698], ["O", 0.517, 0.0284, 0.6084], ["O", 0.024, 0.6215, 0.7987], ["O", 0.3278, 0.1612, 0.6105], ["O", 0.2697, 0.9625, 0.7398], ["O", 0.5675, 0.1655, 0.8522], ["Ta", 0.5017, 0.9797, 0.8411], ["O", 0.9743, 0.4805, 0.9642], ["Sr", 0.6845, 0.8113, 0.8785], ["O", 0.2129, 0.0512, 0.8963], ["O", 0.1897, 0.8477, 0.9637], ["O", 0.562, 0.2744, 0.7728], ["O", 0.8293, 0.1706, 0.9677], ["O", 0.6791, 0.9788, 0.8398], ["Ta", 0.8356, 0.3127, 0.9381], ["O", 0.5388, 0.137, 0.7231], ["O", 0.6709, 0.3571, 0.6111], ["O", 0.8772, 0.8192, 0.7703], ["O", 0.8599, 0.4028, 0.8411], ["O", 0.128, 0.381, 0.7315], ["O", 0.7786, 0.0048, 0.7623], ["O", 0.1676, 0.5725, 0.855], ["Sr", 0.9145, 0.6949, 0.6969], ["O", 0.2281, 0.147, 0.6579], ["O", 0.5749, 0.7911, 0.724], ["Ta", 0.7649, 0.8507, 0.7382], ["O", 0.2932, 0.4266, 0.6658], ["Sr", 0.815, 0.2067, 0.8742], ["O", 0.5175, 0.373, 0.657], ["O", 0.348, 0.6769, 0.9652], ["O", 0.2665, 0.1486, 0.7775], ["Ta", 0.0381, 0.4968, 0.824], ["Sr", 0.1416, 0.8854, 0.7856], ["Ta", 0.3033, 0.6715, 0.8868], ["Sr", 0.1197, 0.1849, 0.6999], ["O", 0.8388, 0.1524, 0.6127], ["Ta", 0.0534, 0.9647, 0.8728], ["O", 0.5115, 0.4228, 0.8504], ["O", 0.1687, 0.3559, 0.9669], ["O", 0.9858, 0.4893, 0.6103], ["Sr", 0.59, 0.417, 0.9377], ["O", 0.3263, 0.9053, 0.6521], ["O", 0.354, 0.1815, 0.9613], ["O", 0.0317, 0.8624, 0.6601], ["Sr", 0.4188, 0.2148, 0.8178], ["O", 0.7216, 0.6469, 0.7296], ["O", 0.1905, 0.7127, 0.9079], ["O", 0.3567, 0.2898, 0.7255], ["O", 0.6985, 0.6636, 0.6634], ["Sr", 0.765, 0.5241, 0.8689], ["O", 0.8157, 0.6659, 0.6104], ["Ta", 0.1793, 0.9673, 0.6365], ["O", 0.7198, 0.7052, 0.8317], ["Ta", 0.4014, 0.165, 0.7457], ["Sr", 0.4097, 0.8893, 0.7074], ["O", 0.4491, 0.6691, 0.8533], ["O", 0.3976, 0.9668, 0.8091], ["Sr", 0.2339, 0.3522, 0.7725], ["Sr", 0.7485, 0.2423, 0.6471], ["O", 0.1701, 0.8381, 0.6077], ["Ta", 0.4679, 0.8723, 0.632], ["O", 0.6811, 0.3111, 0.9669], ["Sr", 0.7645, 0.5529, 0.771], ["Sr", 0.508, 0.5435, 0.701], ["Ta", 0.3401, 0.3323, 0.6385], ["Sr", 0.9879, 0.696, 0.9338], ["O", 0.8121, 0.4439, 0.9129], ["O", 0.4943, 0.8073, 0.9114], ["O", 0.9323, 0.7718, 0.8825], ["Ta", 0.6999, 0.5243, 0.6394], ["O", 0.9618, 0.2755, 0.917], ["O", 0.0917, 0.9904, 0.834], ["O", 0.3375, 0.6879, 0.6121], ["O", 0.1399, 0.63, 0.6964], ["O", 0.8961, 0.9427, 0.7088], ["Sr", 0.1719, 0.2274, 0.9311], ["Sr", 0.8058, 0.9973, 0.9352], ["O", 0.9273, 0.0347, 0.8819], ["O", 0.9986, 0.009, 0.9623], ["Sr", 0.8195, 0.9107, 0.6459], ["O", 0.4969, 0.4864, 0.6116], ["O", 0.6731, 0.1475, 0.9198], ["Ta", 0.5221, 0.5762, 0.8309], ["O", 0.0591, 0.3573, 0.8051], ["O", 0.8261, 0.4957, 0.6611], ["O", 0.7972, 0.6344, 0.9654], ["Sr", 0.1382, 0.5203, 0.6455], ["O", 0.6271, 0.8364, 0.6111], ["Sr", 0.8577, 0.9607, 0.8073], ["O", 0.0302, 0.9919, 0.6117], ["O", 0.8802, 0.4489, 0.7343], ["O", 0.3212, 0.5325, 0.9108], ["Sr", 0.3748, 0.9775, 0.9265]]}, "structure_after_r2scan": {"lattice_angstrom": [[9.228, 5.328, 0.0], [-9.228, 5.328, 0.0], [0.0, 0.0, 47.558]], "sites_fractional": [["Si", 0.998, 0.4991, 0.5767], ["Si", 0.1664, 0.8306, 0.574], ["Si", 0.0065, 0.9983, 0.5775], ["Si", 0.1706, 0.3333, 0.5772], ["Si", 0.3311, 0.6675, 0.5762], ["Si", 0.3352, 0.1661, 0.5755], ["Si", 0.5019, 0.4993, 0.5763], ["Si", 0.6605, 0.8333, 0.5771], ["Si", 0.5055, 0.0075, 0.5738], ["Si", 0.6705, 0.3375, 0.5763], ["Si", 0.8332, 0.6671, 0.5758], ["Si", 0.8388, 0.1661, 0.5793], ["C", 0.1665, 0.6648, 0.5626], ["C", 0.3351, 0.0008, 0.5623], ["C", 0.1682, 0.1666, 0.5634], ["C", 0.3356, 0.5021, 0.564], ["C", 0.4977, 0.835, 0.5627], ["C", 0.501, 0.3331, 0.563], ["C", 0.6654, 0.6682, 0.5637], ["C", 0.8353, 0.9973, 0.5653], ["C", 0.6738, 0.1715, 0.5634], ["C", 0.8338, 0.5021, 0.5624], ["C", 0.0002, 0.8323, 0.5626], ["C", 0.003, 0.3323, 0.5642], ["Si", 0.1665, 0.6658, 0.5231], ["Si", 0.3337, 0.0004, 0.5228], ["Si", 0.1663, 0.1666, 0.5235], ["Si", 0.3334, 0.5004, 0.5237], ["Si", 0.4992, 0.8332, 0.523], ["Si", 0.5002, 0.3333, 0.5233], ["Si", 0.6663, 0.667, 0.5236], ["Si", 0.834, 0.9995, 0.5244], ["Si", 0.6689, 0.1682, 0.5235], ["Si", 0.8333, 0.5002, 0.5233], ["Si", 0.9993, 0.8329, 0.5232], ["Si", 0.0003, 0.3325, 0.5242], ["C", 0.1667, 0.5, 0.5102], ["C", 0.3333, 0.8333, 0.5102], ["C", 0.1667, 1.0, 0.5102], ["C", 0.3333, 0.3333, 0.5102], ["C", 0.5, 0.6667, 0.5102], ["C", 0.5, 0.1667, 0.5102], ["C", 0.6667, 0.5, 0.5102], ["C", 0.8333, 0.8333, 0.5102], ["C", 0.6667, 1.0, 0.5102], ["C", 0.8333, 0.3333, 0.5102], ["C", 0.0, 0.6667, 0.5102], ["C", 0.0, 0.1667, 0.5102], ["Si", 0.1667, 0.5, 0.4703], ["Si", 0.3333, 0.8333, 0.4703], ["Si", 0.1667, 1.0, 0.4703], ["Si", 0.3333, 0.3333, 0.4703], ["Si", 0.5, 0.6667, 0.4703], ["Si", 0.5, 0.1667, 0.4703], ["Si", 0.6667, 0.5, 0.4703], ["Si", 0.8333, 0.8333, 0.4703], ["Si", 0.6667, 1.0, 0.4703], ["Si", 0.8333, 0.3333, 0.4703], ["Si", 0.0, 0.6667, 0.4703], ["Si", 0.0, 0.1667, 0.4703], ["C", 0.1667, 0.6667, 0.4571], ["C", 0.3333, 0.0, 0.4571], ["C", 0.1667, 0.1667, 0.4571], ["C", 0.3333, 0.5, 0.4571], ["C", 0.5, 0.8333, 0.4571], ["C", 0.5, 0.3333, 0.4571], ["C", 0.6667, 0.6667, 0.4571], ["C", 0.8333, 0.0, 0.4571], ["C", 0.6667, 0.1667, 0.4571], ["C", 0.8333, 0.5, 0.4571], ["C", 0.0, 0.8333, 0.4571], ["C", 0.0, 0.3333, 0.4571], ["Si", 0.1667, 0.6667, 0.4174], ["Si", 0.3333, 0.0, 0.4174], ["Si", 0.1667, 0.1667, 0.4174], ["Si", 0.3333, 0.5, 0.4174], ["Si", 0.5, 0.8333, 0.4174], ["Si", 0.5, 0.3333, 0.4174], ["Si", 0.6667, 0.6667, 0.4174], ["Si", 0.8333, 0.0, 0.4174], ["Si", 0.6667, 0.1667, 0.4174], ["Si", 0.8333, 0.5, 0.4174], ["Si", 0.0, 0.8333, 0.4174], ["Si", 0.0, 0.3333, 0.4174], ["C", 1.0, 0.5, 0.4043], ["C", 0.1667, 0.8333, 0.4043], ["C", 0.0, 0.0, 0.4043], ["C", 0.1667, 0.3333, 0.4043], ["C", 0.3333, 0.6667, 0.4043], ["C", 0.3333, 0.1667, 0.4043], ["C", 0.5, 0.5, 0.4043], ["C", 0.6667, 0.8333, 0.4043], ["C", 0.5, 1.0, 0.4043], ["C", 0.6667, 0.3333, 0.4043], ["C", 0.8333, 0.6667, 0.4043], ["C", 0.8333, 0.1667, 0.4043], ["Si", 1.0, 0.5, 0.3645], ["Si", 0.1667, 0.8333, 0.3645], ["Si", 0.0, 0.0, 0.3645], ["Si", 0.1667, 0.3333, 0.3645], ["Si", 0.3333, 0.6667, 0.3645], ["Si", 0.3333, 0.1667, 0.3645], ["Si", 0.5, 0.5, 0.3645], ["Si", 0.6667, 0.8333, 0.3645], ["Si", 0.5, 1.0, 0.3645], ["Si", 0.6667, 0.3333, 0.3645], ["Si", 0.8333, 0.6667, 0.3645], ["Si", 0.8333, 0.1667, 0.3645], ["C", 0.1667, 0.6667, 0.3512], ["C", 0.3333, 0.0, 0.3512], ["C", 0.1667, 0.1667, 0.3512], ["C", 0.3333, 0.5, 0.3512], ["C", 0.5, 0.8333, 0.3512], ["C", 0.5, 0.3333, 0.3512], ["C", 0.6667, 0.6667, 0.3512], ["C", 0.8333, 0.0, 0.3512], ["C", 0.6667, 0.1667, 0.3512], ["C", 0.8333, 0.5, 0.3512], ["C", 0.0, 0.8333, 0.3512], ["C", 0.0, 0.3333, 0.3512], ["H", 0.1667, 0.6667, 0.3287], ["H", 0.3333, 0.0, 0.3287], ["H", 0.1667, 0.1667, 0.3287], ["H", 0.3333, 0.5, 0.3287], ["H", 0.5, 0.8333, 0.3287], ["H", 0.5, 0.3333, 0.3287], ["H", 0.6667, 0.6667, 0.3287], ["H", 0.8333, 0.0, 0.3287], ["H", 0.6667, 0.1667, 0.3287], ["H", 0.8333, 0.5, 0.3287], ["H", 0.0, 0.8333, 0.3287], ["H", 0.0, 0.3333, 0.3287], ["Si", 0.9924, 0.4919, 0.9988], ["Si", 0.1695, 0.8344, 0.9979], ["Si", 0.0035, 0.0017, 0.9977], ["Si", 0.1638, 0.3356, 0.0], ["Si", 0.3268, 0.6639, 0.0003], ["Si", 0.335, 0.1727, 0.9969], ["Si", 0.4943, 0.5028, 0.9997], ["Si", 0.6601, 0.8308, 0.0001], ["Si", 0.4986, 0.0001, 0.0085], ["Si", 0.6671, 0.3321, 0.9994], ["Si", 0.8304, 0.664, 0.9981], ["Si", 0.8333, 0.1639, 0.0017], ["C", 0.1609, 0.6634, 0.0119], ["C", 0.3328, 0.0036, 0.0125], ["C", 0.168, 0.1679, 0.0123], ["C", 0.3313, 0.5018, 0.014], ["C", 0.4953, 0.8312, 0.0141], ["C", 0.5007, 0.3364, 0.0115], ["C", 0.6644, 0.6668, 0.0125], ["C", 0.8313, 0.9957, 0.0124], ["C", 0.6662, 0.1663, 0.0142], ["C", 0.8309, 0.4984, 0.013], ["C", 0.0006, 0.8329, 0.0113], ["C", 0.9962, 0.3313, 0.0141], ["Si", 0.1643, 0.6649, 0.0522], ["Si", 0.3321, 0.0009, 0.0533], ["Si", 0.1672, 0.1669, 0.052], ["Si", 0.3327, 0.5, 0.053], ["Si", 0.4993, 0.8321, 0.0541], ["Si", 0.4999, 0.3346, 0.0521], ["Si", 0.6667, 0.6666, 0.0524], ["Si", 0.8339, 0.9988, 0.0525], ["Si", 0.6674, 0.1676, 0.0541], ["Si", 0.833, 0.5001, 0.0524], ["Si", 0.9998, 0.8327, 0.0517], ["Si", 0.9997, 0.3333, 0.053], ["C", 0.1667, 0.5, 0.0661], ["C", 0.3333, 0.8333, 0.0661], ["C", 0.1667, 1.0, 0.0661], ["C", 0.3333, 0.3333, 0.0661], ["C", 0.5, 0.6667, 0.0661], ["C", 0.5, 0.1667, 0.0661], ["C", 0.6667, 0.5, 0.0661], ["C", 0.8333, 0.8333, 0.0661], ["C", 0.6667, 1.0, 0.0661], ["C", 0.8333, 0.3333, 0.0661], ["C", 0.0, 0.6667, 0.0661], ["C", 0.0, 0.1667, 0.0661], ["Si", 0.1667, 0.5, 0.1059], ["Si", 0.3333, 0.8333, 0.1059], ["Si", 0.1667, 1.0, 0.1059], ["Si", 0.3333, 0.3333, 0.1059], ["Si", 0.5, 0.6667, 0.1059], ["Si", 0.5, 0.1667, 0.1059], ["Si", 0.6667, 0.5, 0.1059], ["Si", 0.8333, 0.8333, 0.1059], ["Si", 0.6667, 1.0, 0.1059], ["Si", 0.8333, 0.3333, 0.1059], ["Si", 0.0, 0.6667, 0.1059], ["Si", 0.0, 0.1667, 0.1059], ["C", 0.1667, 0.6667, 0.1191], ["C", 0.3333, 0.0, 0.1191], ["C", 0.1667, 0.1667, 0.1191], ["C", 0.3333, 0.5, 0.1191], ["C", 0.5, 0.8333, 0.1191], ["C", 0.5, 0.3333, 0.1191], ["C", 0.6667, 0.6667, 0.1191], ["C", 0.8333, 0.0, 0.1191], ["C", 0.6667, 0.1667, 0.1191], ["C", 0.8333, 0.5, 0.1191], ["C", 0.0, 0.8333, 0.1191], ["C", 0.0, 0.3333, 0.1191], ["Si", 0.1667, 0.6667, 0.1588], ["Si", 0.3333, 0.0, 0.1588], ["Si", 0.1667, 0.1667, 0.1588], ["Si", 0.3333, 0.5, 0.1588], ["Si", 0.5, 0.8333, 0.1588], ["Si", 0.5, 0.3333, 0.1588], ["Si", 0.6667, 0.6667, 0.1588], ["Si", 0.8333, 0.0, 0.1588], ["Si", 0.6667, 0.1667, 0.1588], ["Si", 0.8333, 0.5, 0.1588], ["Si", 0.0, 0.8333, 0.1588], ["Si", 0.0, 0.3333, 0.1588], ["C", 1.0, 0.5, 0.172], ["C", 0.1667, 0.8333, 0.172], ["C", 0.0, 0.0, 0.172], ["C", 0.1667, 0.3333, 0.172], ["C", 0.3333, 0.6667, 0.172], ["C", 0.3333, 0.1667, 0.172], ["C", 0.5, 0.5, 0.172], ["C", 0.6667, 0.8333, 0.172], ["C", 0.5, 1.0, 0.172], ["C", 0.6667, 0.3333, 0.172], ["C", 0.8333, 0.6667, 0.172], ["C", 0.8333, 0.1667, 0.172], ["Si", 1.0, 0.5, 0.2118], ["Si", 0.1667, 0.8333, 0.2118], ["Si", 0.0, 0.0, 0.2118], ["Si", 0.1667, 0.3333, 0.2118], ["Si", 0.3333, 0.6667, 0.2118], ["Si", 0.3333, 0.1667, 0.2118], ["Si", 0.5, 0.5, 0.2118], ["Si", 0.6667, 0.8333, 0.2118], ["Si", 0.5, 1.0, 0.2118], ["Si", 0.6667, 0.3333, 0.2118], ["Si", 0.8333, 0.6667, 0.2118], ["Si", 0.8333, 0.1667, 0.2118], ["C", 0.1667, 0.6667, 0.225], ["C", 0.3333, 0.0, 0.225], ["C", 0.1667, 0.1667, 0.225], ["C", 0.3333, 0.5, 0.225], ["C", 0.5, 0.8333, 0.225], ["C", 0.5, 0.3333, 0.225], ["C", 0.6667, 0.6667, 0.225], ["C", 0.8333, 0.0, 0.225], ["C", 0.6667, 0.1667, 0.225], ["C", 0.8333, 0.5, 0.225], ["C", 0.0, 0.8333, 0.225], ["C", 0.0, 0.3333, 0.225], ["H", 0.1667, 0.6667, 0.2475], ["H", 0.3333, 0.0, 0.2475], ["H", 0.1667, 0.1667, 0.2475], ["H", 0.3333, 0.5, 0.2475], ["H", 0.5, 0.8333, 0.2475], ["H", 0.5, 0.3333, 0.2475], ["H", 0.6667, 0.6667, 0.2475], ["H", 0.8333, 0.0, 0.2475], ["H", 0.6667, 0.1667, 0.2475], ["H", 0.8333, 0.5, 0.2475], ["H", 0.0, 0.8333, 0.2475], ["H", 0.0, 0.3333, 0.2475], ["O", 0.4659, 0.438, 0.8041], ["O", 0.4818, 0.5161, 0.9649], ["O", 0.6403, 0.6895, 0.9204], ["Sr", 0.7415, 0.1467, 0.7628], ["Ta", 0.0309, 0.3959, 0.7127], ["Ta", 0.4684, 0.6606, 0.9392], ["O", 0.6263, 0.8209, 0.9659], ["O", 0.5759, 0.8992, 0.6633], ["O", 0.9421, 0.2842, 0.6812], ["O", 0.1986, 0.3381, 0.6119], ["O", 0.3514, 0.7656, 0.8536], ["O", 0.5193, 0.0214, 0.6092], ["O", 0.06, 0.5818, 0.8011], ["O", 0.3315, 0.1595, 0.6105], ["O", 0.2658, 0.9436, 0.7359], ["O", 0.5339, 0.0814, 0.8535], ["Ta", 0.4952, 0.92, 0.8338], ["O", 0.971, 0.4694, 0.9643], ["Sr", 0.6986, 0.7987, 0.8771], ["O", 0.2256, 0.0551, 0.8979], ["O", 0.1994, 0.849, 0.9644], ["O", 0.5836, 0.2475, 0.7753], ["O", 0.8214, 0.1593, 0.9677], ["O", 0.6786, 0.936, 0.8356], ["Ta", 0.8308, 0.2981, 0.938], ["O", 0.553, 0.0805, 0.7299], ["O", 0.6734, 0.3515, 0.6106], ["O", 0.8882, 0.7703, 0.7726], ["O", 0.8702, 0.3476, 0.8374], ["O", 0.1451, 0.324, 0.7272], ["O", 0.7817, 0.9483, 0.7658], ["O", 0.1796, 0.4717, 0.8513], ["Sr", 0.933, 0.6768, 0.6945], ["O", 0.2391, 0.1561, 0.6583], ["O", 0.5796, 0.7376, 0.7276], ["Ta", 0.7719, 0.7994, 0.7413], ["O", 0.3234, 0.4527, 0.6635], ["Sr", 0.7853, 0.1681, 0.8745], ["O", 0.5259, 0.3658, 0.6564], ["O", 0.341, 0.677, 0.9659], ["O", 0.2855, 0.1147, 0.7789], ["Ta", 0.0508, 0.4274, 0.8208], ["Sr", 0.156, 0.8481, 0.7845], ["Ta", 0.292, 0.6141, 0.8832], ["Sr", 0.1469, 0.1003, 0.7054], ["O", 0.8409, 0.1574, 0.6132], ["Ta", 0.0696, 0.96, 0.8738], ["O", 0.5943, 0.3981, 0.8556], ["O", 0.1633, 0.3541, 0.9673], ["O", 0.9924, 0.5002, 0.6098], ["Sr", 0.6308, 0.4639, 0.9347], ["O", 0.3307, 0.9107, 0.6515], ["O", 0.348, 0.1777, 0.9627], ["O", 0.0501, 0.8813, 0.6632], ["Sr", 0.4403, 0.1889, 0.8196], ["O", 0.7386, 0.6017, 0.7298], ["O", 0.1321, 0.6224, 0.893], ["O", 0.396, 0.2652, 0.7276], ["O", 0.7147, 0.6551, 0.664], ["Sr", 0.875, 0.5471, 0.8659], ["O", 0.8205, 0.6664, 0.6104], ["Ta", 0.1867, 0.9739, 0.636], ["O", 0.7488, 0.6847, 0.8347], ["Ta", 0.4231, 0.1318, 0.7483], ["Sr", 0.4198, 0.8472, 0.7093], ["O", 0.4689, 0.5945, 0.8611], ["O", 0.4267, 0.9462, 0.7998], ["Sr", 0.2647, 0.3261, 0.7707], ["Sr", 0.7255, 0.2191, 0.6474], ["O", 0.1694, 0.8374, 0.6082], ["Ta", 0.4617, 0.8588, 0.6318], ["O", 0.6736, 0.312, 0.9655], ["Sr", 0.79, 0.505, 0.7697], ["Sr", 0.5217, 0.5122, 0.7004], ["Ta", 0.3489, 0.3384, 0.6379], ["Sr", 0.0177, 0.6811, 0.9345], ["O", 0.8248, 0.4393, 0.9123], ["O", 0.4449, 0.7756, 0.9081], ["O", 0.9471, 0.7764, 0.8881], ["Ta", 0.7082, 0.5167, 0.6383], ["O", 0.9476, 0.2481, 0.9169], ["O", 0.1127, 0.9558, 0.8358], ["O", 0.3314, 0.6793, 0.6122], ["O", 0.1356, 0.5861, 0.6993], ["O", 0.9036, 0.8988, 0.713], ["Sr", 0.1846, 0.2356, 0.9318], ["Sr", 0.8183, 0.9771, 0.9368], ["O", 0.9391, 0.0294, 0.8765], ["O", 0.0079, 0.0112, 0.9637], ["Sr", 0.82, 0.8999, 0.6453], ["O", 0.5038, 0.486, 0.6113], ["O", 0.6622, 0.1396, 0.9205], ["Ta", 0.5603, 0.5287, 0.8372], ["O", 0.0495, 0.2875, 0.7976], ["O", 0.8317, 0.4807, 0.6595], ["O", 0.8203, 0.6502, 0.9643], ["Sr", 0.1176, 0.4816, 0.6451], ["O", 0.627, 0.8326, 0.6113], ["Sr", 0.882, 0.9307, 0.809], ["O", 0.0319, 0.9916, 0.6121], ["O", 0.8982, 0.3856, 0.7394], ["O", 0.3247, 0.5046, 0.9134], ["Sr", 0.3971, 0.0208, 0.9326]]}, "definitions": "The barrier for holes is the channel's valence edge less the insulator's, and that for electrons is the insulator's conduction edge less the channel's. By our own rule, the glass's valence edge passes over one filled level for every 20 anions, which in oxides usually puts it 0.2 to 0.7 eV under the highest, and with nitrogen can put it further. Its conduction edge passes over up to as many empty levels that are spread over fewer than ten atoms.", "run_times": ["r²SCAN and HSE06 on the channel's crystal (8 atoms): 8 s on 16 vCPUs (Intel Xeon).", "melt, quench and vibrations of the glass with PET-MAD, 6 runs (104 atoms): 2,223 to 2,954 s each on 4 vCPUs (AMD EPYC).", "r²SCAN relaxation of the glass in the DFT code, 6 runs (104 atoms): 167 to 684 s each on 16 vCPUs (AMD EPYC).", "levels of the glass in the DFT code, once with HSE06 and twice with dielectric-dependent PBE0, 6 runs (104 atoms): 292 to 450 s each on 16 vCPUs (AMD EPYC).", "melt and quench of the insulator on the channel with PET-MAD, 10 runs (271 atoms): 1,277 to 4,691 s each on 16 vCPUs (AMD EPYC).", "r²SCAN relaxation of the stack in the DFT code, 10 runs (367 atoms): 240 to 507 s each on 16 vCPUs (AMD EPYC)."]}